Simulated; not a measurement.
{"formula": "NaPa2WO8", "space_group": "Cmmm", "property": "effective masses", "method": {"name": "r²SCAN without spin–orbit coupling or phonons, as the bare bands' conductivity masses, averaged over each edge's carriers at 300 K", "program": "The DFT code and BoltzTraP2 26.3.1"}, "notes": ["A carrier's mass is the harmonic mean over directions.", "The distance to the next band is the least at one k-point, among the states within 0.1 eV of the edge.", "A density-of-states mass is that of one band with both spins which would hold as many carriers.", "The moments are held in their order, which a real crystal may have lost at 300 K. Another order, even of nearly the same energy, can halve or double a heavy mass.", "In reality an actinide's 5f bands are much changed by spin–orbit coupling and by correlation, which are left out, so the figures for any edge that is made of them are only a rough guide.", "Coordinates of k are in the reciprocal axes of the conventional cell.", "The remaining notes are on the crystal's structure and ground state.", "Few compounds of Pa have been made, so a missing competing phase is likelier than usual.", "The magnetic orders were compared without spin–orbit coupling, which is strong on W, and can change which is lowest.", "r²SCAN can choose the wrong magnetic order, or give one to a crystal that really has none."], "caution": "Some of these results are doubtful; see the notes after them.", "values": {"electron_mass_mₑ": 6.4, "electron_masses_by_direction_mₑ": {"along b": 3.9, "along a": 5.3, "along c": 44}, "electron_density_of_states_mass_mₑ": 8.6, "effective_density_of_conduction_states_at_300_K_per_cm3": 6.3e+20, "conduction_bottom_at": "near k = (0, 0.23, 0)", "distance_to_the_next_conduction_band_of_its_spin_eV": 0.17, "distance_to_the_conduction_bottom_of_the_other_spin_eV": 0.29, "hole_mass_mₑ": 9.5, "hole_masses_by_direction_mₑ": {"along a": 4.4, "along c": 19, "along b": 27}, "hole_density_of_states_mass_mₑ": 9.3, "effective_density_of_valence_states_at_300_K_per_cm3": 7.2e+20, "valence_top_at": "near k = (0.53, 0, 0)", "distance_to_the_next_valence_band_of_its_spin_eV": 2.82, "distance_to_the_valence_top_of_the_other_spin_eV": 2.91}, "structure": {"cell": {"a": 6.863, "b": 6.957, "c": 7.056}, "sites": [["Na", "2a", 0, 0, 0], ["Pa", "4l", 0, 0.5, 0.2476], ["W", "2d", 0, 0, 0.5], ["O", "4g", 0.3184, 0, 0], ["O", "4h", 0.2937, 0, 0.5], ["O", "8n", 0, 0.1939, 0.3015]], "relaxed_in": "r²SCAN", "starting_structure": "a calculated one from the Alexandria database"}, "ground_state": {"method": "r²SCAN", "program": "dft", "energy_above_hull_meV_per_atom": 161, "magnetic_order": "ferromagnetic", "kind_of_order_is_decided_in_this_method": false}, "notes_on_the_results": {"notes": ["HSE06 puts the conduction bottom at zone-boundary point k = (0, 0, 0.5), so the electrons' masses may differ from these.", "The gap of these bands, 0.24 eV, is well under HSE06's, 1.16, but HSE06 can overstate the gaps of such compounds, so either may be the nearer.", "The real crystal may be a metal, without these band edges.", "The remaining notes are on the crystal's structure and ground state.", "The magnetic order is undecided, since the lowest states are too close to rank with confidence.", "Without a U, the gap in r²SCAN of a compound with moments on an open d shell can be several times too narrow."], "on_the_method": {"known_error": "We have no test on magnets or on bands as narrow as its electrons' and holes', whose masses depend strongly on the functional, and whose real carriers often hop as small polarons."}}, "run_times": {"this_property": ["r²SCAN single point with band energies, 5 runs (12 atoms, 256 k-points, spin-polarised): from 24 s (bands at 263 k-points) to 56 s (bands at 283 k-points) on 16 vCPUs (Intel Xeon), summing to 2.7 min.", "BoltzTraP2, band interpolation and Boltzmann transport (12 atoms, 8 bands, 568 irreducible k-points): 7 s on 4 vCPUs (Intel Xeon).", "Together these used 44 vCPU-minutes."]}}